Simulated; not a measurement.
{"property": "core-level binding energies and their shifts (XPS)", "surface": "bare Cu(111)", "species": "NO2 (nitrogen dioxide), adsorbed whole. 2 of its O are each bonded to 1 Cu of the surface.", "structure_from": "r²SCAN+rVV10 in our DFT code relaxed it, after a search with a learned potential. It's the lowest structure found in which the adsorbate stays whole, and its reactions, which may lead lower, weren't searched for. In that functional it lies at -1.79 eV from the clean slab and the free adsorbate.", "series": ["Core levels after adsorption of oxidants on bare Cu(111), changing the oxidant", "Core levels after adsorption of NO2 on the metals, nitrides and oxides that meet in selective deposition, changing the surface"], "slab": "The slab was cut from the bulk crystal, with 4 atomic layers. The lowest 2 are held at the bulk's places. Here its cell has 64 Cu, 2 O and N in all, on 0.88 nm², which makes 1.14 of the added species per nm².", "definition": "A binding energy is the energy that takes one electron out of that atom's core shell, with the other electrons relaxed and the nuclei held, as in the main line of an X-ray photoelectron spectrum (XPS). It counts from the Fermi level. For a shift from a gas, the clean face's work function is added. A shift is this line less the other, so that a positive one is a higher binding energy. Its initial-state part is the change in the depth of the shell's Kohn–Sham level without a hole, and its final-state part is the rest, which is negative where the hole is better screened. Satellites, multiplets and vibrations are left out.", "method": "Plane-wave PAW DFT in VASP 6.6.1, in r²SCAN, RPBE and PBEsol, all on that one structure, with a cutoff of 450 eV, real-space projectors, Gaussian smearing of 0.15 eV, a shifted 4×4 mesh, and the Coulomb kernel cut off across the vacuum. The PAW files are Cu, O and N_GW. Each energy is the difference of two self-consistent total energies, with and without the hole (ΔSCF). The hole is spherical and has no spin, and the rest of the core is frozen. The runs have no spin. The electron goes to the Fermi level. Our own classical correction, for a charge and its mirror image with the calculated dipole, takes out the repulsion of the hole's periodic images. Charges are Bader's, from critic2, and count the hole's own. They're only a rough guide to a shift, since a hole makes its atom's basin swell, and the border between two atoms of one element moves easily. So a species' gain of Bader electrons overstates what the hole draws from the slab, most of all where its atom is bonded to the surface. A bond here is a distance within about 0.4 Å of the sum of two covalent radii.", "scale": "The calculation gives only differences, so each functional is made to match one measured line of each element, which no shift depends on: O 1s at 539.9 eV in H2O gas (as given by Ozaki et al., 2016); N 1s at 405.52 eV in NH3 gas (as given by Jana and Herbert, 2023); Cu 2p3/2 at 932.7 eV from the Fermi level in copper (as given by the X-Ray Data Booklet).", "known_errors": "Our lab check was on faces of metals, clean and with atoms or small molecules. r²SCAN missed 19 measured shifts of the substrate's own top atoms by 0.07 eV on average, or 20% of their mean size (RPBE by 0.06 eV and PBEsol by 0.06 eV), and by 0.1 at most, and had the right sign in 15 of the 15 of 0.2 eV or more. It missed 34 binding energies by 0.20 eV on average, or 0.05% (RPBE by 0.26 eV and PBEsol by 0.27 eV), and by 0.7 at most. In a change of those from one species or surface to another it missed by 0.29 eV, or 23% of the changes' mean size. That met our own marks. On the molecules by which we chose the PAW files, r²SCAN's shifts differed on average from those of all-electron PySCF, whose whole core relaxes, by 0.03 eV for O (2%; 8 molecules; 0.05 eV in the final-state part alone), 0.04 eV for N (1%; 8 molecules; 0.02 eV in the final-state part alone) and 0.09 eV for Cu (16%; 3 molecules; 0.10 eV in the final-state part alone). In tests on Al, Cu or Ru, a line moved by 0.02 eV on average and 0.07 at most with the holes twice as far apart, at the same coverage (6 holes, in PBEsol); by 0.01 eV on average and 0.02 at most with a finer k-mesh (6 holes, in PBEsol); by 0.04 eV on average and 0.14 at most with a cutoff of 600 eV and exact projectors (6 holes, in r²SCAN). At the top of a tall species the holes' distance moved one by 0.11 eV. No thicker slab of a metal was tested. No shift of a surface species from a free molecule was checked against measurements, and such a one also has the error of the face's vacuum level. The lines are for this coverage, and include the field of the species in the other cells. In three PBEsol tests outside metals, a quarter of the coverage moved a line by 0.14 to 0.37 eV, or 14 to 27% of the species' change to the vacuum level. A line also depends on its structure: bonds 0.02 Å shorter moved one molecule's Hf 4f by 0.22 eV.", "substrate": {"about": "Its own lines are of a hole in a supercell of 64 atoms of the bulk crystal, at the slab's calculated lattice. The scales' crystals have lattices of their own, so even a pure metal's line can differ a little from the one that sets its scale.", "binding_energy_eV": {"Cu 2p3/2": {"r²SCAN": 932.8, "RPBE": 932.81, "PBEsol": 932.81}}, "clean_face's_work_function_eV": {"r²SCAN": 4.85, "RPBE": 4.61, "PBEsol": 4.92}, "work_function_with_the_species_in_r²SCAN_eV": 5.3}, "lines": [{"line": "O 1s", "atom": "O1", "which_is": "O in NO2, bonded to N, and to Cu of the surface", "atoms_like_it_with_itself": 2, "bond_lengths_ang": {"N": [1.25], "surface Cu": [1.99]}, "height_over_the_clean_face's_outermost_heavy_atom_ang": 2.1, "binding_energy_eV": {"r²SCAN": 531.57, "RPBE": 531.55, "PBEsol": 531.69}, "shifts": [{"from": "free H2O's O bonded to 2 H", "eV": {"r²SCAN": -3.48, "RPBE": -3.74, "PBEsol": -3.28}, "initial-state_part_in_r²SCAN_eV": 1.79, "final-state_part_in_r²SCAN_eV": -5.27}], "in_r²SCAN": {"bader_charge_without_and_with_the_hole_e": [-0.63, -0.48], "species'_gain_of_bader_electrons_with_the_hole": 0.72, "correction_for_the_hole's_images_already_included_eV": -0.01}}, {"line": "N 1s", "atom": "N2", "which_is": "N in NO2, bonded to 2 O", "atoms_like_it_with_itself": 1, "bond_lengths_ang": {"O": [1.25, 1.25]}, "height_over_the_clean_face's_outermost_heavy_atom_ang": 2.7, "binding_energy_eV": {"r²SCAN": 400.57, "RPBE": 400.47, "PBEsol": 400.62}, "shifts": [{"from": "free NH3's N bonded to 3 H", "eV": {"r²SCAN": -0.1, "RPBE": -0.44, "PBEsol": 0.02}, "initial-state_part_in_r²SCAN_eV": 5.18, "final-state_part_in_r²SCAN_eV": -5.28}], "in_r²SCAN": {"bader_charge_without_and_with_the_hole_e": [0.64, 0.07], "species'_gain_of_bader_electrons_with_the_hole": 1.03, "correction_for_the_hole's_images_already_included_eV": 0.0}}, {"line": "Cu 2p3/2", "atom": "Cu3", "which_is": "surface Cu bonded to 9 Cu, and to O of the species", "atoms_like_it_with_itself": 2, "bond_lengths_ang": {"Cu": "2.53 to 2.56", "species O": [1.99]}, "height_over_the_clean_face's_outermost_heavy_atom_ang": 0.1, "binding_energy_eV": {"r²SCAN": 932.52, "RPBE": 932.54, "PBEsol": 932.55}, "shifts": [{"from": "the substrate's own line", "eV": {"r²SCAN": -0.28, "RPBE": -0.28, "PBEsol": -0.26}, "initial-state_part_in_r²SCAN_eV": -0.17, "final-state_part_in_r²SCAN_eV": -0.11}], "in_r²SCAN": {"bader_charge_without_and_with_the_hole_e": [0.19, 0.68], "correction_for_the_hole's_images_already_included_eV": 0.0}}], "agreement_of_the_functionals": {"shifts_whose_sign_they_agree_on": 2, "shifts_whose_sign_they_disagree_on": 0, "other_shifts_within_0.1_eV_of_zero_in_one_or_more": 1, "their_mean_span": "0.31 eV, or 24% of the shifts' mean size"}, "clean_face's_top_atoms'_binding_energies_in_r²SCAN_eV": ["Cu bonded to 9 Cu, 0.0 Å deep: 932.48", "Cu bonded to 12 Cu, 2.0 Å deep: 932.77"], "structure": {"about": "In Å, with z along the outward normal. The atoms with lines are numbered, and the rest of the species and the slab's nearest atoms follow.", "cell_ang": [[10.07, 0.0, 0.0], [-5.035, 8.721, 0.0], [0.0, 0.0, 19.0]], "atoms": ["O1 0.00 0.00 0.00", "N2 0.56 -0.91 0.64", "Cu3 1.20 -2.01 -1.98", "O 1.13 -1.83 0.00", "Cu -0.06 0.18 -1.98", "Cu 3.73 -2.01 -2.09", "Cu 2.46 -4.20 -2.09", "Cu 1.20 -3.44 -4.08", "Cu -0.04 -1.27 -4.08", "Cu -0.07 -4.20 -2.09", "Cu 2.45 -1.29 -4.09", "Cu 2.48 0.20 -2.10", "Cu -1.35 -2.02 -2.11", "Cu -2.60 0.18 -2.09", "Cu 1.20 2.38 -2.09", "Cu 3.71 -6.35 -2.09", "Cu 1.19 0.89 -4.09"]}, "run_times": ["the ground state of a slab in VASP, in PBEsol and then RPBE and then r²SCAN (67 atoms): 1,147 s on 16 vCPUs (AMD EPYC).", "a core hole of a slab in VASP, in PBEsol and then RPBE and then r²SCAN, 3 runs (67 atoms): 1,342 to 2,062 s each on 16 vCPUs (AMD EPYC, Intel Xeon)."]}